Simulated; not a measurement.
{"property": "migration barrier, by several methods", "host": "ZnTe", "host_structure": "zinc-blende", "defect": "interstitial Br", "charge": -1, "unpaired_electrons": 0, "definition": "The highest point of the lowest path that was found on which the guest can travel without end in at least one direction, counted from the defect's lowest form (a form is a relaxed local minimum), at a fixed charge and spin. As for diffusion in equilibrium, the path needn't pass through that form, though a guest that starts there has to get out of it first. The guest may take a host atom's site while that atom stays beside it (within 3.3 Å for the lowest form, unless the path has a lower one, and about 4.7 Å on the way, or 0.3 Å more in the larger cell). It leaves out the energy to form the defect, and any trapping at others. That path is r²SCAN's, for travel in all three dimensions. A rough first look in r²SCAN tried the charges +1 and −1. This one was taken as the lowest of those over part of the gap. It needn't be the stable one at a given Fermi level.", "in_every_method": "The structures are r²SCAN's, in fixed supercells on the host's r²SCAN lattice, and the other methods' values are at those. A method shares the doubts of those that it builds on. There is no zero-point, thermal or spin–orbit term, and the two functionals have no added dispersion term. The values are for supercells with no spin polarisation, and a state with opposite moments on two parts of the defect can be lower. A charged cell has a uniform background, and no correction, which would nearly cancel in a barrier.", "check_against_measurements": "Only the two functionals were set against measurements of anything like this defect. The search can miss a lower form or path, which no later method would mend, and a measured barrier can include trapping or be along a harder direction.", "methods": [{"method": "r²SCAN", "program": "dft", "how": "Plane-wave PAW DFT, on the host's r²SCAN lattice, with the supercell fixed and all atoms free. Forms were relaxed from many starts and joined by climbing-image elastic bands, in r²SCAN at 420 eV, in 64 sites with 2×2×2 k-points. The search then went on from its low forms and hops in 128 sites with one mean-value k-point. In all it took 35 relaxations and 7 bands in r²SCAN. r²SCAN's barrier is from single points on the deciding structures, at 520 eV with 2×2×2 k-points. Those runs were made earlier, and aren't among the times below.", "known_error": "It missed 10 loosely measured barriers of interstitials, most in nitrides, by 0.43 eV on average (at worst 1.15 too low).", "barrier_eV": 0.9}, {"method": "HSE06", "program": "dft", "how": "r²SCAN's value, plus the change from r²SCAN to HSE06 in self-consistent single points, in 64 sites at 520 eV with 2×2×2 k-points.", "known_error": "With its own structures it did about as well as r²SCAN on those.", "barrier_eV": 0.88}, {"method": "RPA+ on r²SCAN's orbitals", "program": "dft", "how": "r²SCAN's value, plus the change from r²SCAN to exact exchange with random-phase correlation and a local short-range correction, evaluated once on r²SCAN's orbitals. That is for the whole cell of 64 sites at 500 eV, without the cores' correlation, at the one k-point (½, ½, 0).", "known_error": "It wasn't checked on this sort of defect, and was no nearer than r²SCAN to other guests' measured barriers. Another k-point moved its change by up to 0.24 eV in a test with a small gap, and by 0.03 or less in four others.", "barrier_eV": 0.87, "each_run_with_its_scf": ["53.9 minutes on 32 vCPUs, with 30 GiB", "57.8 minutes on 32 vCPUs, with 30 GiB"]}, {"method": "RPA+ on HSE06's orbitals", "program": "dft", "how": "HSE06's value, plus the change from HSE06 to exact exchange with random-phase correlation and a local short-range correction, evaluated once on HSE06's orbitals. That is for the whole cell of 64 sites at 500 eV, without the cores' correlation, at the one k-point (½, ½, 0).", "known_error": "It wasn't checked on this sort of defect, and was no nearer than r²SCAN to other guests' measured barriers. Other k-points moved its change by up to 0.05 eV in five hops in Si and Ge.", "barrier_eV": 0.87, "each_run_with_its_scf": ["82.4 minutes on 32 vCPUs, with 38 GiB", "68.2 minutes on 32 vCPUs, with 38 GiB"]}, {"method": "CCSD(T) embedded in RPA+", "program": "dft", "how": "The value in RPA+ on HSE06's orbitals, plus the change when coupled cluster with singles, doubles and perturbative triples replaces it for 48 electrons on and around 1 Br and 4 Zn, in the same cell and at the same k-point. It keeps about 8 to 11 virtual natural orbitals for each occupied one, with an MP2 correction for more. The rest of the crystal stays in RPA+.", "known_error": "It wasn't checked on this sort of defect, and was no nearer than r²SCAN to other guests' measured barriers. A larger region or more virtual orbitals moved it by up to 0.03 eV in five simple closed-shell hops.", "barrier_eV": 0.85, "each_run_with_its_scf_and_rpa": ["166.0 minutes on 32 vCPUs, with 41 GiB", "192.2 minutes on 32 vCPUs, with 41 GiB"]}], "warnings_in_those_runs": {"correlation_precision": "With these settings, the correlated method runs partly below double precision."}, "structures": {"about": "r²SCAN's places in the smaller cell, in Å, of the atoms near the change, at the minimum and then at the saddle, where like atoms are paired by nearness. The saddle needn't lie beside the minimum, so the arrows needn't show a single hop, and an atom's periodic image may be nearer to the guest than the place that is shown. A star marks CCSD(T)'s region.", "unit_cell_ang": [[6.114, 0.0, 0.0], [0.0, 6.114, 0.0], [0.0, 0.0, 6.114]], "supercell_ang": [[0.0, 0.0, 12.228], [12.228, 0.0, 0.0], [0.0, 12.228, 0.0]], "atoms": ["Br* 0.00 0.00 0.00 → -1.56 1.48 -0.79", "Zn* -1.51 1.50 1.50 → -2.01 1.03 1.56", "Zn* 1.51 -1.51 1.50 → 1.52 -1.53 1.50", "Zn* -1.50 -1.51 -1.51 → -1.62 -1.47 -1.48", "Zn* 1.51 1.51 -1.51 → 1.52 1.70 -1.45", "Te 0.00 3.28 0.00 → 0.44 3.49 0.14", "Zn -4.66 1.55 -1.56 → -4.51 1.42 -1.48", "Te -3.28 -0.01 -0.01 → -3.60 -0.56 0.17", "Zn -1.54 4.66 -1.56 → -1.35 4.57 -1.45", "Te -3.05 3.05 -3.06 → -3.08 3.13 -3.08", "Te 0.01 -0.01 -3.28 → 0.08 -0.03 -3.08", "Te 0.00 0.00 3.28 → -0.05 0.00 3.00", "Te 0.01 -3.28 0.00 → -0.03 -3.04 -0.01", "Te 3.28 0.00 -0.01 → 3.05 0.02 -0.01"]}, "run_times": ["r²SCAN single point, in the DFT code, 2 runs (65 atoms): 37 to 45 s each on 16 vCPUs (AMD EPYC).", "HSE06 single point, in the DFT code, 2 runs (65 atoms): 277 to 285 s each on 16 vCPUs (AMD EPYC).", "RPA+ single point on r²SCAN's orbitals, in the DFT code, 2 runs (65 atoms): 3,233 to 3,467 s each on 32 vCPUs (Intel Xeon).", "RPA+ single point on HSE06's orbitals, in the DFT code, 2 runs (65 atoms): 4,091 to 4,945 s each on 32 vCPUs (Intel Xeon).", "CCSD(T) within RPA+ single point on HSE06's orbitals, in the DFT code, 2 runs (65 atoms): 9,961 to 11,532 s each on 32 vCPUs (Intel Xeon)."]}